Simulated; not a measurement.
{"formula": "MgCrO4", "space_group": "C2/m", "property": "Seebeck coefficient against doping and temperature", "of": {"carriers": "electrons"}, "method": {"name": "Boltzmann equation at a constant relaxation time, on HSE06's bands with spin–orbit coupling, as our own script fitted them to its levels and r²SCAN's", "program": "The DFT code and BoltzTraP2 26.3.1", "known_error": "In our only tests with gaps over 1 eV in r²SCAN, on three oxides and TiCoSb, whose gaps reach 2.2 eV, it fell short of all 14 measured coefficients, typically by a third."}, "notes": ["BoltzTraP2 interpolated the bands from 83 k-points that symmetry leaves distinct, and misses further points near the edges by about 2 meV.", "Each mass is that of one parabolic band with as many electrons and the same conductivity or Seebeck coefficient.", "The values without an axis are for grains of all orientations side by side. In so low a symmetry the axes are the conductivity's principal ones, which are found anew at each doping and temperature.", "While one sign of carrier conducts, the coefficient depends on how the relaxation time changes with energy, and not on its length. The second set of values has scattering in proportion to the density of states, which in doped crystals missed measurements by more, nearly always falling short, and sometimes had the wrong sign.", "Doping only moves the Fermi level in the static crystal's bands, which is crude at 10²¹ per cm³. Phonon drag and polarons are left out, and whether the crystal can be so doped or so heated isn't calculated.", "The remaining notes are on the crystal's structure and ground state.", "A real form can lie above another if it is made at high pressure or temperature. DFT can also misrank two forms, as r²SCAN puts rutile above anatase, and hcp Co above bcc.", "In a chromate or an alkali metal's vanadate, the gap in r²SCAN can be too wide, as four were by 15 to 23% in our tests."], "caution": "Some of these results are doubtful; see the notes after them.", "structure": {"cell": {"a": 9.92, "b": 9.125, "c": 6.743, "beta": 103.89}, "sites": [["Mg", "4g", 0, 0.1806, 0], ["Mg", "4i", 0.2043, 0, 0.3641], ["Cr", "4h", 0, 0.2551, 0.5], ["Cr", "4i", 0.2754, 0, 0.9108], ["O", "4i", 0.143, 0, 0.0373], ["O", "4i", 0.2135, 0, 0.6667], ["O", "8j", 0.0441, 0.1556, 0.3167], ["O", "8j", 0.133, 0.3533, 0.6038], ["O", "8j", 0.136, 0.3524, 0.0233]], "relaxed_in": "r²SCAN", "starting_structure": "a calculated one from the Materials Project"}, "values": {"net_doping_per_cm3": [1e+18, 1e+19, 1e+20, 1e+21], "seebeck_coefficient_microvolt_per_K": {"300 K": [-722, -524, -329, -148], "600 K": [-791, -593, -394, -197], "900 K": [-826, -628, -429, -231]}, "seebeck_coefficient_with_scattering_by_density_of_states_microvolt_per_K": {"300 K": [-621, -423, -231, -80], "600 K": [-740, -541, -344, -160], "900 K": [-794, -595, -397, -204]}, "seebeck_coefficient_by_axis_microvolt_per_K": {"best conducting": {"300 K": [-733, -535, -339, -150], "600 K": [-782, -584, -385, -184], "900 K": [-808, -610, -411, -210]}, "second": {"300 K": [-692, -494, -300, -129], "600 K": [-799, -601, -404, -216], "900 K": [-842, -644, -446, -250]}, "third": {"300 K": [-728, -530, -336, -164], "600 K": [-808, -610, -412, -215], "900 K": [-856, -657, -459, -264]}}, "conductivity_over_relaxation_time_1e18_per_ohm_m_s": {"300 K": [0.0052, 0.051, 0.5, 4.2], "600 K": [0.0031, 0.031, 0.3, 2.7], "900 K": [0.0021, 0.021, 0.21, 2.0]}, "conductivity_over_relaxation_time_by_axis_1e18_per_ohm_m_s": {"best conducting": {"300 K": [0.009, 0.09, 0.88, 7.8], "600 K": [0.0054, 0.054, 0.53, 4.8], "900 K": [0.0035, 0.035, 0.35, 3.2]}, "second": {"300 K": [0.0039, 0.039, 0.37, 2.6], "600 K": [0.0021, 0.021, 0.21, 1.9], "900 K": [0.0016, 0.016, 0.16, 1.5]}, "third": {"300 K": [0.0026, 0.025, 0.25, 2.1], "600 K": [0.0017, 0.017, 0.17, 1.5], "900 K": [0.0013, 0.013, 0.13, 1.2]}}, "fermi_level_above_the_conduction_band_bottom_eV": {"300 K": [-0.15, -0.09, -0.03, 0.04], "600 K": [-0.37, -0.25, -0.13, -0.01], "900 K": [-0.61, -0.44, -0.26, -0.07]}, "conductivity_mass_in_electron_masses": {"300 K": [5.5, 5.5, 5.6, 6.8], "600 K": [9.2, 9.2, 9.3, 10], "900 K": [13, 13, 13, 14]}, "seebeck_mass_in_electron_masses": {"300 K": [5.9, 5.9, 5.9, 6.0], "600 K": [5.0, 5.0, 5.0, 4.7], "900 K": [4.4, 4.4, 4.4, 4.2]}, "highest_power_factor_over_relaxation_time_1e10_W_per_m_K2_s": {"300 K": 9.4, "600 K": 11, "900 K": 11}, "doping_at_that_power_factor_per_cm3": {"300 K": 7e+20, "600 K": 1e+21, "900 K": 1e+21}, "seebeck_coefficient_at_that_power_factor_microvolt_per_K": {"300 K": -174, "600 K": -197, "900 K": -231}, "gap_of_these_bands_eV": 3.78}, "ground_state": {"method": "r²SCAN", "program": "dft", "energy_above_hull_meV_per_atom": 14, "magnetic_order": "none"}, "notes_on_the_results": {"notes": ["The electrons are so heavy that they may hop rather than move in bands, which the calculation assumes.", "The bands are r²SCAN's, corrected by a fit to HSE06's own levels at 36 k-points. Near the edges the fit misses a point that is left out of it by about 3 meV, on average.", "The bands have a gap of 3.78 eV, against a gap of 2.64 eV in r²SCAN with spin–orbit coupling.", "Within 0.3 eV of their bottom, the conduction bands have minima at Γ (one valley), at the zone-boundary point k = (1, 0, −0.5) (one valley, 0.04 eV higher), at Γ (one valley, 0.07 eV higher), at the zone-boundary point k = (1, 0, 0) (one valley, 0.22 eV higher) and further off at other points. Here k is in the reciprocal axes of the conventional cell. Valleys with a barrier of under 15 meV between them count as one.", "The highest power factor is sought among the dopings of 10¹⁷ to 10²¹ per cm³ that give the coefficient the carriers' own sign, and leave the Fermi level within 0.5 eV of the gap. At 600 and 900 K it is still rising at one of those limits.", "The remaining notes are on the crystal's structure and ground state.", "The crystal lies 14 meV per atom above another structure of this formula, one from the Materials Project in space group Cmcm."]}, "run_times": {"this_property": ["r²SCAN+SOC single point with band energies, 4 runs (24 atoms, 36 k-points): from 16 s (bands at 6 k-points) to 33 s (bands at 44 k-points) on 16 vCPUs (AMD EPYC), summing to 1.7 min.", "Gaussian-process model of a hybrid's correction to the bands, 3 runs: 1 to 2 s each on 4 vCPUs (AMD EPYC), summing to 4 s.", "HSE06+SOC single point with band energies, 3 runs (24 atoms, 12 k-points, light settings): from 73 s (bands at 9 k-points) to 92 s (bands at 12 k-points) on 32 vCPUs (AMD EPYC), summing to 4.0 min.", "BoltzTraP2, band interpolation and Boltzmann transport (24 atoms, 19 bands, 83 irreducible k-points): 4 s on 4 vCPUs (AMD EPYC).", "BoltzTraP2, band interpolation and search for valleys (24 atoms, 19 bands, 83 irreducible k-points): 2 s on 4 vCPUs (AMD EPYC).", "Together these used 2.6 vCPU-hours."]}}